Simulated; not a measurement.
{"material": "amorphous Zr₅₂Ta₂₅Al₂₃ oxide", "family": "optical oxide films and glasses", "design": {"base": "Zr", "second": "Ta", "second_percent": 25, "third": "Al", "third_percent": 23, "fourth": null, "fourth_percent": 0}, "nominal_atomic_percent": {"Al": 7.64, "O": 66.78, "Ta": 8.31, "Zr": 17.28}, "method": "One cell of this glass, which learned potentials quenched from the melt and DFT then relaxed. One cell's values scatter about the glass's. Springs kept the hot anions from pairing. So fast a quench leaves more disorder than a real glass has, and the composition may really crystallise or unmix. VASP then calculated the cells in r²SCAN+rVV10 at one k-point, without spin. A cell counts as relaxed if no force is over 0.15 eV/Å. A learned potential proposes how the ions follow a strain or a field, and directions in which it slides are pinned. That can leave one cell's modulus a fifth too high. The moduli are Voigt's averages, an upper bound. Neighbours are counted within 1.32 times the cation's usual distance to its three nearest anions, and their means are over the cations. The mean bond length averages each kind of bond's median. The formation energy is from the elements' crystals and molecules, whose runs had their own cutoff and k-meshes, with no correction. The electrons' responses are plain r²SCAN's. The spectrum is of independent electrons on a finer mesh, with the empty bands raised by HSE06's shift. Tauc's line is fitted where α is 30,000 to 200,000 per cm, and no gap is given where it ends well below the cells' lowest transitions. The index is at 633 nm, from ε∞ in a finite field, with that spectrum's dispersion.", "check_against_measurements": {"summary": "Against measurements on dense films and bulk glasses of oxides and oxynitrides, this method's mean error, and its root-mean-square error in a change, were: density 1% low and 5% (45 cases); Young's modulus 18% low and 21% (29 cases); index 1% high and 3% (34 cases); dielectric constant κ 3% low and 37% (76 cases); Tauc gap 13% low and 23% (31 cases, and 1 with no value). Over amorphous materials of all sorts, they were 1% high and 2% for 50 bond lengths, and 1% high and 13% for 53 coordination numbers. No formation energy or thermal conductivity was compared.", "properties": {"density": {"bar": "met", "least_change_taken_as_resolved": "12%"}, "Young's modulus": {"bar": "missed, with an error in a change of 21% (23% among films), against a bar of 11% and 64% for predicting no change", "least_change_taken_as_resolved": "26%"}, "refractive index": {"bar": "missed, with an error in a change of 4.1% among films, against a bar of 3.5% and 19% for predicting no change", "least_change_taken_as_resolved": "7%"}, "dielectric constant κ": {"bar": "missed, with an error in a change of 37% (45% among films), against a bar of 15% and 90% for predicting no change", "least_change_taken_as_resolved": "57%"}, "Tauc gap": {"bar": "missed, with an error in a change of 23%, against a bar of 9% and 39% for predicting no change", "least_change_taken_as_resolved": "26%"}, "mean bond length": {"bar": "missed, with an error in a change of 2.7% among films, against a bar of 2% and 22% for predicting no change", "least_change_taken_as_resolved": "4%"}, "mean coordination number": {"bar": "missed, with an error in a change of 13% (15% among films), against a bar of 10% and 69% for predicting no change", "least_change_taken_as_resolved": "17%"}}}, "known_limit": "In the comparison with measurements, five of nine films with much La or Zr had a calculated κ of 1.6 to 1.8 times the measured one, though two of LaLuO₃ had a third too little. So a rise in κ that comes from adding either may not be real.", "atoms_in_the_cell": {"Al": 7, "O": 67, "Ta": 9, "Zr": 17}, "density_g_per_cm3": 5.868, "youngs_modulus_gpa": 123.502, "mean_coordination": 5.939, "mean_bond_length_angstrom": 2.043, "formation_energy_ev_per_atom": -3.376, "static_dielectric_constant": 18.807, "refractive_index": 2.073, "tauc_gap_ev": 4.965, "bulk_modulus_gpa": 94.607, "shear_modulus_gpa": 48.151, "electronic_dielectric_constant": 4.15, "hse06_gap_between_levels_at_gamma_ev": 4.947, "failures": [], "structure_from_the_learned_potential": {"cubic_cell_side_angstrom": 10.828, "positions_angstrom": {"Al": [[6.744, 3.399, 4.983], [0.708, 2.901, 7.27], [4.563, 2.123, 2.944], [3.533, 1.994, 8.319], [9.455, 8.204, 5.057], [5.238, 0.405, 5.895], [6.873, 4.147, 2.24]], "O": [[9.732, 0.055, 1.74], [7.009, 0.326, 6.338], [9.244, 9.854, 6.231], [7.404, 0.225, 3.656], [10.253, 1.302, 4.207], [10.708, 10.627, 9.669], [2.335, 0.845, 8.926], [3.971, 3.774, 8.63], [3.323, 8.249, 7.735], [4.144, 8.886, 2.715], [7.841, 5.687, 9.447], [4.245, 3.683, 1.953], [2.426, 3.439, 0.246], [0.824, 9.306, 7.366], [3.585, 10.416, 0.113], [8.207, 2.37, 5.173], [1.679, 8.759, 9.898], [4.874, 1.77, 9.782], [7.615, 4.94, 4.916], [8.637, 4.219, 2.587], [5.304, 6.683, 4.956], [4.949, 5.68, 10.738], [5.233, 8.259, 10.662], [6.217, 5.744, 2.614], [10.775, 1.311, 7.137], [7.763, 7.873, 5.661], [0.983, 5.125, 1.176], [8.981, 7.08, 3.57], [6.695, 3.744, 0.5], [0.126, 6.694, 9.331], [2.678, 6.448, 9.452], [6.192, 2.985, 3.356], [1.694, 10.332, 4.046], [10.524, 7.515, 0.956], [1.012, 1.355, 0.534], [2.671, 4.821, 4.423], [0.978, 7.454, 3.296], [4.464, 6.011, 7.261], [0.335, 2.925, 2.426], [8.185, 6.888, 1.136], [10.769, 7.273, 5.835], [2.788, 7.726, 4.978], [1.536, 9.757, 1.595], [7.635, 3.102, 8.505], [5.291, 3.505, 5.895], [2.657, 2.026, 3.02], [0.588, 3.441, 9.004], [5.062, 9.499, 5.512], [8.925, 8.348, 8.345], [4.816, 0.955, 4.326], [9.394, 9.533, 3.879], [0.112, 5.157, 3.767], [10.782, 3.743, 5.935], [1.892, 5.849, 6.704], [2.441, 2.75, 6.978], [5.878, 7.896, 7.625], [3.087, 6.945, 1.587], [9.743, 4.805, 0.08], [7.16, 1.111, 10.448], [8.49, 0.188, 8.453], [8.695, 9.147, 10.798], [9.488, 2.445, 10.602], [5.058, 0.841, 1.81], [6.808, 9.909, 1.406], [6.102, 10.172, 8.829], [4.766, 1.211, 7.322], [6.626, 8.207, 3.049]], "Ta": [[1.304, 6.265, 4.893], [2.254, 8.861, 3.132], [8.672, 0.41, 4.903], [7.056, 6.642, 4.302], [0.452, 3.364, 0.006], [1.861, 10.622, 10.375], [8.121, 3.955, 10.088], [4.402, 7.841, 6.218], [10.325, 10.515, 7.808]], "Zr": [[4.412, 3.652, 10.646], [4.603, 6.934, 9.135], [7.408, 9.193, 7.47], [5.543, 10.586, 10.779], [2.272, 3.931, 2.536], [9.013, 0.364, 10.736], [3.648, 4.36, 6.505], [9.87, 3.377, 4.25], [5.101, 7.177, 1.531], [9.872, 5.834, 2.039], [5.631, 10.232, 3.122], [0.739, 0.802, 2.581], [9.12, 7.237, 10.066], [1.359, 7.464, 7.958], [1.561, 7.051, 0.237], [6.641, 1.32, 8.415], [8.494, 8.81, 2.022]]}}, "structure_relaxed_by_dft": {"cubic_cell_side_angstrom": 10.791, "positions_angstrom": {"Al": [[6.729, 3.386, 4.986], [0.694, 2.908, 7.237], [4.544, 2.123, 2.941], [3.511, 1.978, 8.288], [9.434, 8.178, 5.061], [5.208, 0.395, 5.871], [6.847, 4.116, 2.228]], "O": [[9.7, 0.03, 1.731], [6.98, 0.32, 6.308], [9.22, 9.806, 6.21], [7.393, 0.243, 3.643], [10.226, 1.322, 4.176], [10.669, 10.579, 9.636], [2.31, 0.835, 8.888], [3.942, 3.765, 8.608], [3.31, 8.207, 7.717], [4.14, 8.854, 2.701], [7.775, 5.669, 9.416], [4.231, 3.687, 1.967], [2.416, 3.419, 0.26], [0.841, 9.288, 7.317], [3.568, 10.374, 0.134], [8.192, 2.365, 5.173], [1.673, 8.724, 9.841], [4.843, 1.751, 9.737], [7.63, 4.912, 4.906], [8.604, 4.2, 2.563], [5.295, 6.647, 4.94], [4.929, 5.66, 10.722], [5.229, 8.233, 10.635], [6.21, 5.713, 2.614], [10.712, 1.329, 7.074], [7.739, 7.845, 5.649], [0.972, 5.123, 1.148], [8.962, 7.058, 3.567], [6.65, 3.718, 0.496], [0.124, 6.663, 9.315], [2.67, 6.41, 9.443], [6.179, 2.969, 3.359], [1.69, 10.3, 4.033], [10.465, 7.514, 0.959], [1.008, 1.342, 0.529], [2.667, 4.797, 4.424], [0.963, 7.41, 3.303], [4.469, 5.988, 7.247], [0.321, 2.919, 2.363], [8.132, 6.87, 1.128], [10.724, 7.228, 5.852], [2.775, 7.681, 4.965], [1.527, 9.691, 1.584], [7.617, 3.101, 8.439], [5.282, 3.49, 5.897], [2.639, 2.024, 3.005], [0.572, 3.432, 8.965], [5.053, 9.459, 5.479], [8.922, 8.328, 8.303], [4.787, 0.95, 4.308], [9.385, 9.507, 3.877], [0.128, 5.125, 3.713], [10.758, 3.785, 5.906], [1.902, 5.817, 6.7], [2.423, 2.729, 6.947], [5.863, 7.874, 7.608], [3.066, 6.922, 1.622], [9.687, 4.797, 0.07], [7.129, 1.132, 10.399], [8.464, 0.197, 8.418], [8.64, 9.112, 10.737], [9.444, 2.44, 10.564], [5.049, 0.855, 1.8], [6.807, 9.9, 1.399], [6.079, 10.141, 8.788], [4.742, 1.203, 7.292], [6.615, 8.186, 3.04]], "Ta": [[1.29, 6.215, 4.887], [2.252, 8.808, 3.134], [8.659, 0.412, 4.896], [7.051, 6.612, 4.28], [0.442, 3.361, 0.018], [1.847, 10.58, 10.346], [8.078, 3.928, 10.044], [4.397, 7.804, 6.204], [10.304, 10.486, 7.775]], "Zr": [[4.399, 3.632, 10.618], [4.601, 6.907, 9.109], [7.389, 9.168, 7.44], [5.524, 10.55, 10.737], [2.254, 3.937, 2.52], [8.966, 0.353, 10.692], [3.627, 4.344, 6.492], [9.823, 3.387, 4.228], [5.097, 7.151, 1.538], [9.834, 5.83, 2.018], [5.625, 10.201, 3.112], [0.746, 0.795, 2.577], [9.071, 7.205, 10.016], [1.343, 7.437, 7.932], [1.561, 7.043, 0.24], [6.61, 1.329, 8.37], [8.493, 8.792, 2.011]]}}, "run_times": ["melt and quench on the learned potential PET-MAD-S 1.6 (with VASP's single points, to correct its pressure), 6 runs (99 to 102 atoms): 6,328 to 7,363 s each on 4 vCPUs (AMD EPYC).", "r²SCAN+rVV10 relaxation in VASP, 6 runs (99 to 102 atoms): 435 to 997 s each on 16 vCPUs (AMD EPYC, Intel Xeon).", "r²SCAN response to a field in VASP, 4 runs (99 to 102 atoms): 1,849 to 2,723 s each on 16 vCPUs (AMD EPYC).", "r²SCAN+rVV10 force constants in VASP, 4 runs (99 to 102 atoms): 442 to 719 s each on 16 vCPUs (AMD EPYC, Intel Xeon).", "r²SCAN+rVV10 elastic constants in VASP, 6 runs (99 to 102 atoms): 769 to 2,675 s each on 16 vCPUs (AMD EPYC).", "HSE06 levels in VASP, 4 runs (99 to 102 atoms): 205 to 414 s each on 16 vCPUs (AMD EPYC, Intel Xeon).", "r²SCAN optical spectrum in VASP, 4 runs (99 to 102 atoms): 662 to 1,286 s each on 16 vCPUs (AMD EPYC)."]}